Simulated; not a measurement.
{"material": "TiC on SiGe(001)", "family": "metallic compounds on silicon and germanium", "design": {"semiconductor": "SiGe", "face": "(001)", "contact": "TiC"}, "name": "TiC on SiGe(001)", "semiconductor": "SiGe", "semiconductor_face": "(001)", "contact": "TiC", "contact_structure": "rock salt", "contact_space_group": "Fm-3m", "spin": "none, so any magnetic order is left out", "terminating_element": null, "segregated_element": null, "method": "Periodic cells of alternating semiconductor and contact, each with two interfaces and its own orientation of the contact, which takes the strain. The learned potential PET-MAD chose each cell's endings and arrangement. Our DFT code then relaxed all but the semiconductor's middle in r²SCAN (PAW, 480 eV). A barrier joins r²SCAN's Fermi level to the bulk's HSE06 band edges through the electrostatic potential in that middle, with spin–orbit coupling in the valence edge. It and the interface energy are means of the cell's two interfaces. The interface energy is against the bulk semiconductor and the strained contact, whose strain energy is the learned potential's, at the chemical potentials given, which are in the middle of any range that is left free, and against the pure element for any added atoms. That with no reservoir has each cell at the potentials that favour it least, of those that the two crystals allow. A relaxation has settled once its forces are under 0.12 eV/Å and the next step promises under 0.03 eV, or once they are under 0.35 eV/Å and two steps have gained under 0.03 eV.", "check_against_measurements": {"summary": "This method failed its comparison with measurements on such contacts. Against published barriers of 12 compound contacts on Si and Ge, half of them sputtered nitrides and most with one reading, it was 0.30 eV off (root mean square). The difference between two contacts was 0.36 eV off, which is worse than the 0.26 eV of predicting none, and had the right sign in only 7 of 18 pairs that differ by 0.2 eV or more. Three of the nitrides, including the worst miss, had an amorphous layer at the interface, which the calculation lacks, but it fails without them too. SiGe and interface energies are unchecked. So these values are this method's, and aren't known to be a real contact's.", "properties": {}}, "notes": ["every interface is clean and at 0 K; the search lets the outer 3 to 4 Å of each crystal mix, which for a reactive metal can take up most or all of the contact, as that may be only 11 Å thick", "the search is short and can miss the lowest arrangement, and the barriers have no image lowering or band bending", "the k-mesh is shifted to leave out the zone's centre, so states at a band's very edge aren't sampled; a negative barrier means that the Fermi level lies in the band, and its size is rough", "VASP supplied the band edges' small steps from the k-mesh to the true extrema, and the spin–orbit shift", "SiGe is an ordered crystal, which stands for the alloy with equal parts"], "electron_barrier_eV": 0.56, "hole_barrier_eV": 0.47, "hse06_band_gap_eV": 1.03, "interface_energy_J_per_m2": 1.2, "interface_energy_with_no_reservoir_J_per_m2": 2.09, "values_are": "means over the cells", "cells_without_a_result": 0, "barrier_standard_error_eV": 0.14, "barrier_standard_error_is": "from the difference between a cell's two interfaces", "chemical_potentials_against_the_elements_eV": {"Si": 0.01, "Ge": 0.01, "Ti": -1.04, "C": -1.04}, "cells": [{"contact_face": "(111)", "contact_strains_percent": [4.6, 0.7], "area_angstrom2": 76.9, "formula": "C45Ge38Si37Ti56", "electron_barrier_eV": 0.52, "hole_barrier_eV": 0.51, "interface_energy_J_per_m2": 0.85, "rough_electron_barriers_at_the_semiconductors_upper_and_lower_faces_from_the_field_in_its_middle_eV": [0.65, 0.4], "depth_of_the_deepest_atom_whose_bonding_differs_from_the_bulks_angstrom": 5.5, "k_mesh": [6, 2, 1], "largest_force_eV_per_angstrom": 0.114, "relaxation_settled": true, "thickest_mixed_layer_angstrom": 0.6, "contact_atoms": 101, "contact_atoms_over_3.6_angstrom_from_the_semiconductors": 71, "structure_from_the_learned_potential": {"lattice_angstrom": [[3.921, 3.921, 0.0], [-11.762, 7.841, 0.0], [1.022, 1.682, 35.065]], "species": ["Ti", "Ti", "Ti", "Ti", "Ti", "Ti", "Ti", "Ti", "Ti", "C", "C", "C", "C", "C", "C", "C", "C", "C", "Ti", "Ti", "Ti", "Ti", "Ti", "Ti", "Ti", "Ti", "Ti", "Si", "Ge", "Si", "Si", "Ge", "Si", "Ge", "Ti", "Ge", "Ge", "Ge", "Ge", "Ge", "Si", "Si", "Si", "Si", "Si", "Ge", "Ge", "Ge", "Ge", "Ge", "Si", "Si", "Si", "Si", "Si", "Ge", "Ge", "Ge", "Ge", "Ge", "Si", "Si", "Si", "Si", "Si", "Ge", "Ge", "Ge", "Ge", "Ge", "Si", "Si", "Si", "Si", "Si", "Ge", "Ge", "Ge", "Ge", "Ge", "Si", "Si", "Si", "Si", "Si", "Ge", "Ge", "Ge", "Ge", "Ge", "Si", "Si", "Si", "Si", "Si", "Ti", "Ge", "Ge", "Si", "Ge", "Ge", "Ge", "Si", "Si", "Ti", "Ti", "Ti", "Ti", "Ti", "Ti", "Ti", "Ti", "Ti", "C", "C", "C", "C", "C", "C", "C", "C", "C", "Ti", "Ti", "Ti", "Ti", "Ti", "Ti", "Ti", "Ti", "Ti", "C", "C", "C", "C", "C", "C", "C", "C", "C", "Ti", "Ti", "Ti", "Ti", "Ti", "Ti", "Ti", "Ti", "Ti", "C", "C", "C", "C", "C", "C", "C", "C", "C", "Ti", "Ti", "Ti", "Ti", "Ti", "Ti", "Ti", "Ti", "Ti", "C", "C", "C", "C", "C", "C", "C", "C", "C"], "cartesian_positions_angstrom": [[-3.002, 6.772, -13.859], [-7.36, 11.136, -13.84], [-0.809, 4.589, -13.834], [-3.887, 3.714, -13.846], [-5.174, 8.946, -13.856], [-6.055, 5.884, -13.844], [-8.244, 8.067, -13.818], [-1.68, 1.551, -13.801], [1.353, 2.428, -13.787], [-1.275, 6.342, -12.528], [-4.351, 5.438, -12.515], [-2.108, 3.275, -12.492], [-9.523, 6.769, -12.496], [-8.687, 9.813, -12.474], [-6.511, 7.602, -12.49], [-3.444, 8.493, -12.462], [0.914, 4.145, -12.426], [0.05, 1.131, -12.412], [-2.576, 5.022, -11.532], [-6.887, 9.4, -11.52], [-4.773, 7.173, -11.478], [-10.013, 8.49, -11.425], [0.474, 5.92, -11.436], [-7.769, 6.279, -11.433], [-5.633, 4.102, -11.411], [2.69, 3.727, -11.392], [-0.425, 2.908, -11.338], [-7.402, 10.761, -9.496], [-3.342, 6.362, -9.409], [-0.977, 5.29, -9.431], [-1.969, 1.757, -9.263], [-5.333, 9.458, -9.305], [-5.912, 5.938, -9.247], [1.979, 2.173, -9.149], [-3.773, 3.815, -8.925], [-2.19, 7.869, -7.787], [-1.568, 3.679, -7.748], [-9.847, 7.905, -7.804], [-5.895, 7.758, -7.624], [1.985, 4.004, -7.544], [0.055, 0.028, -6.24], [-3.974, 7.843, -6.207], [-7.889, 7.844, -6.308], [0.091, 3.9, -6.147], [-3.878, 3.912, -6.35], [0.0, 1.96, -4.852], [-7.841, 5.881, -4.852], [-7.841, 9.802, -4.852], [0.0, 5.881, -4.852], [-3.921, 5.881, -4.852], [-5.881, 9.802, -3.465], [-1.96, 5.881, -3.465], [-5.881, 5.881, -3.465], [1.96, 1.96, -3.465], [-1.96, 1.96, -3.465], [-9.802, 7.841, -2.079], [-5.881, 3.921, -2.079], [-5.881, 7.841, -2.079], [1.96, 3.921, -2.079], [-1.96, 3.921, -2.079], [-3.921, 7.841, -0.693], [0.0, 3.921, -0.693], [-3.921, 3.921, -0.693], [-7.841, 7.841, -0.693], [0.0, 0.0, -0.693], [-7.841, 5.881, 0.693], [0.0, 5.881, 0.693], [-3.921, 5.881, 0.693], [-7.841, 9.802, 0.693], [0.0, 1.96, 0.693], [-1.96, 5.881, 2.079], [1.96, 1.96, 2.079], [-1.96, 1.96, 2.079], [-5.881, 5.881, 2.079], [-5.881, 9.802, 2.079], [-5.881, 3.921, 3.465], [1.96, 3.921, 3.465], [-1.96, 3.921, 3.465], [-5.881, 7.841, 3.465], [-9.802, 7.841, 3.465], [0.0, 3.921, 4.852], [-7.841, 7.841, 4.852], [0.0, 0.0, 4.852], [-3.921, 3.921, 4.852], [-3.921, 7.841, 4.852], [0.042, 5.885, 6.303], [-7.723, 9.762, 6.256], [0.038, 1.976, 6.248], [-4.072, 5.886, 6.182], [-7.759, 5.892, 6.226], [-2.162, 6.068, 7.532], [-9.729, 9.906, 7.609], [-5.892, 5.945, 7.777], [-1.602, 2.129, 8.045], [-5.68, 9.56, 7.761], [-0.106, 6.047, 8.935], [2.158, 3.926, 9.214], [-6.05, 4.032, 9.165], [-6.993, 10.189, 9.548], [-5.034, 7.684, 9.244], [-2.675, 4.596, 9.388], [-8.249, 6.944, 9.463], [-10.13, 8.631, 9.523], [-0.354, 3.506, 9.506], [-5.464, 9.355, 11.538], [-1.962, 1.955, 11.444], [-6.377, 6.314, 11.437], [-7.644, 11.542, 11.548], [-3.303, 7.112, 11.442], [-4.193, 4.043, 11.451], [-8.475, 8.522, 11.54], [1.086, 2.767, 11.534], [-1.092, 4.943, 11.545], [-3.699, 8.881, 12.499], [-4.611, 5.825, 12.465], [-6.751, 8.016, 12.558], [-0.25, 1.513, 12.564], [-9.804, 7.182, 12.6], [0.67, 4.544, 12.558], [-2.432, 3.639, 12.545], [-8.93, 10.228, 12.598], [-1.569, 6.707, 12.53], [-5.032, 7.564, 13.876], [-8.075, 6.717, 13.9], [2.368, 4.112, 13.904], [-5.912, 4.528, 13.852], [-7.195, 9.777, 13.929], [0.202, 6.275, 13.881], [-10.249, 8.892, 13.928], [-2.868, 5.392, 13.873], [-0.681, 3.219, 13.908], [-4.164, 4.097, 15.06], [-1.116, 4.97, 15.07], [-6.329, 6.272, 15.064], [-3.288, 7.142, 15.056], [-8.505, 8.458, 15.093], [-5.453, 9.32, 15.079], [1.068, 2.799, 15.094], [-7.638, 11.511, 15.099], [-1.982, 1.927, 15.088], [-3.722, 8.883, 16.322], [-4.596, 5.833, 16.32], [-9.815, 7.147, 16.347], [-6.766, 8.017, 16.335], [-0.236, 1.486, 16.349], [-8.949, 10.202, 16.348], [-2.419, 3.664, 16.334], [0.628, 4.536, 16.341], [-1.548, 6.708, 16.318], [-5.901, 4.527, 17.554], [-2.852, 5.4, 17.559], [-8.078, 6.708, 17.564], [-5.028, 7.578, 17.559], [-10.257, 8.89, 17.578], [-7.207, 9.761, 17.575], [-0.675, 3.227, 17.575], [2.375, 4.099, 17.58], [0.196, 6.273, 17.565], [-5.469, 9.324, 18.796], [-6.337, 6.272, 18.78], [-7.644, 11.502, 18.81], [-8.518, 8.454, 18.796], [-1.974, 1.921, 18.806], [1.072, 2.796, 18.808], [-4.159, 4.088, 18.784], [-1.109, 4.968, 18.798], [-3.286, 7.143, 18.782], [-3.73, 8.881, 20.044], [-4.6, 5.829, 20.037], [-9.824, 7.147, 20.062], [-6.779, 8.008, 20.049], [-0.239, 1.483, 20.074], [-8.958, 10.197, 20.067], [-2.409, 3.653, 20.06], [0.634, 4.527, 20.07], [-1.544, 6.704, 20.046]]}, "structure_relaxed_in_r2scan": {"lattice_angstrom": [[3.921, 3.921, 0.0], [-11.762, 7.841, 0.0], [1.035, 1.703, 34.982]], "species": ["Ti", "Ti", "Ti", "Ti", "Ti", "Ti", "Ti", "Ti", "Ti", "C", "C", "C", "C", "C", "C", "C", "C", "C", "Ti", "Ti", "Ti", "Ti", "Ti", "Ti", "Ti", "Ti", "Ti", "Si", "Ge", "Si", "Si", "Ge", "Si", "Ge", "Ti", "Ge", "Ge", "Ge", "Ge", "Ge", "Si", "Si", "Si", "Si", "Si", "Ge", "Ge", "Ge", "Ge", "Ge", "Si", "Si", "Si", "Si", "Si", "Ge", "Ge", "Ge", "Ge", "Ge", "Si", "Si", "Si", "Si", "Si", "Ge", "Ge", "Ge", "Ge", "Ge", "Si", "Si", "Si", "Si", "Si", "Ge", "Ge", "Ge", "Ge", "Ge", "Si", "Si", "Si", "Si", "Si", "Ge", "Ge", "Ge", "Ge", "Ge", "Si", "Si", "Si", "Si", "Si", "Ti", "Ge", "Ge", "Si", "Ge", "Ge", "Ge", "Si", "Si", "Ti", "Ti", "Ti", "Ti", "Ti", "Ti", "Ti", "Ti", "Ti", "C", "C", "C", "C", "C", "C", "C", "C", "C", "Ti", "Ti", "Ti", "Ti", "Ti", "Ti", "Ti", "Ti", "Ti", "C", "C", "C", "C", "C", "C", "C", "C", "C", "Ti", "Ti", "Ti", "Ti", "Ti", "Ti", "Ti", "Ti", "Ti", "C", "C", "C", "C", "C", "C", "C", "C", "C", "Ti", "Ti", "Ti", "Ti", "Ti", "Ti", "Ti", "Ti", "Ti", "C", "C", "C", "C", "C", "C", "C", "C", "C"], "cartesian_positions_angstrom": [[-3.015, 6.733, -13.85], [-7.372, 11.109, -13.821], [-0.818, 4.561, -13.816], [-3.902, 3.68, -13.833], [-5.189, 8.915, -13.847], [-6.059, 5.86, -13.838], [-8.249, 8.042, -13.823], [-1.699, 1.522, -13.787], [1.346, 2.407, -13.773], [-1.292, 6.312, -12.504], [-4.367, 5.412, -12.493], [-2.118, 3.244, -12.462], [-9.547, 6.733, -12.472], [-8.693, 9.789, -12.439], [-6.517, 7.585, -12.478], [-3.457, 8.464, -12.447], [0.909, 4.128, -12.399], [0.045, 1.095, -12.388], [-2.607, 4.985, -11.506], [-6.914, 9.35, -11.505], [-4.787, 7.148, -11.447], [-10.015, 8.453, -11.402], [0.466, 5.903, -11.391], [-7.774, 6.258, -11.436], [-5.639, 4.066, -11.4], [2.681, 3.698, -11.352], [-0.42, 2.881, -11.318], [-7.325, 10.76, -9.455], [-3.402, 6.319, -9.398], [-1.03, 5.243, -9.427], [-1.912, 1.806, -9.27], [-5.294, 9.341, -9.408], [-5.965, 5.932, -9.218], [1.949, 2.176, -9.148], [-3.77, 3.763, -8.934], [-2.145, 7.795, -7.796], [-1.585, 3.701, -7.698], [-9.898, 7.947, -7.74], [-5.873, 7.762, -7.627], [2.0, 4.028, -7.578], [0.019, 0.044, -6.212], [-3.94, 7.836, -6.209], [-7.879, 7.846, -6.32], [0.118, 3.902, -6.141], [-3.875, 3.928, -6.324], [0.0, 1.96, -4.852], [-7.841, 5.881, -4.852], [-7.841, 9.802, -4.852], [0.0, 5.881, -4.852], [-3.921, 5.881, -4.852], [-5.881, 9.802, -3.465], [-1.96, 5.881, -3.465], [-5.881, 5.881, -3.465], [1.96, 1.96, -3.465], [-1.96, 1.96, -3.465], [-9.802, 7.841, -2.079], [-5.881, 3.921, -2.079], [-5.881, 7.841, -2.079], [1.96, 3.921, -2.079], [-1.96, 3.921, -2.079], [-3.921, 7.841, -0.693], [0.0, 3.921, -0.693], [-3.921, 3.921, -0.693], [-7.841, 7.841, -0.693], [0.0, 0.0, -0.693], [-7.841, 5.881, 0.693], [0.0, 5.881, 0.693], [-3.921, 5.881, 0.693], [-7.841, 9.802, 0.693], [0.0, 1.96, 0.693], [-1.96, 5.881, 2.079], [1.96, 1.96, 2.079], [-1.96, 1.96, 2.079], [-5.881, 5.881, 2.079], [-5.881, 9.802, 2.079], [-5.881, 3.921, 3.465], [1.96, 3.921, 3.465], [-1.96, 3.921, 3.465], [-5.881, 7.841, 3.465], [-9.802, 7.841, 3.465], [0.0, 3.921, 4.852], [-7.841, 7.841, 4.852], [0.0, 0.0, 4.852], [-3.921, 3.921, 4.852], [-3.921, 7.841, 4.852], [0.016, 5.876, 6.301], [-7.743, 9.757, 6.238], [0.021, 1.979, 6.257], [-4.088, 5.891, 6.196], [-7.794, 5.902, 6.248], [-2.167, 6.061, 7.538], [-9.734, 9.938, 7.614], [-5.928, 5.965, 7.802], [-1.65, 2.219, 8.017], [-5.763, 9.552, 7.714], [-0.103, 6.09, 8.961], [2.13, 3.97, 9.215], [-6.02, 4.035, 9.18], [-6.938, 10.12, 9.601], [-4.995, 7.7, 9.248], [-2.653, 4.608, 9.409], [-8.242, 6.898, 9.532], [-10.066, 8.652, 9.542], [-0.326, 3.516, 9.512], [-5.433, 9.351, 11.573], [-1.953, 1.958, 11.464], [-6.344, 6.318, 11.45], [-7.629, 11.543, 11.518], [-3.279, 7.12, 11.445], [-4.174, 4.032, 11.443], [-8.464, 8.515, 11.558], [1.108, 2.782, 11.532], [-1.075, 4.942, 11.557], [-3.674, 8.885, 12.509], [-4.585, 5.823, 12.466], [-6.73, 8.019, 12.563], [-0.226, 1.521, 12.551], [-9.793, 7.182, 12.606], [0.687, 4.547, 12.566], [-2.408, 3.64, 12.559], [-8.907, 10.233, 12.593], [-1.55, 6.706, 12.53], [-5.013, 7.57, 13.9], [-8.059, 6.724, 13.927], [2.387, 4.109, 13.92], [-5.898, 4.528, 13.868], [-7.181, 9.792, 13.94], [0.219, 6.276, 13.903], [-10.236, 8.896, 13.936], [-2.858, 5.387, 13.892], [-0.659, 3.219, 13.928], [-4.152, 4.094, 15.047], [-1.104, 4.969, 15.058], [-6.315, 6.273, 15.048], [-3.276, 7.14, 15.041], [-8.494, 8.461, 15.074], [-5.44, 9.323, 15.065], [1.082, 2.801, 15.08], [-7.624, 11.515, 15.082], [-1.967, 1.924, 15.072], [-3.713, 8.881, 16.318], [-4.588, 5.829, 16.313], [-9.807, 7.148, 16.345], [-6.758, 8.018, 16.327], [-0.228, 1.486, 16.345], [-8.943, 10.199, 16.345], [-2.409, 3.659, 16.329], [0.64, 4.534, 16.336], [-1.538, 6.705, 16.312], [-5.894, 4.524, 17.524], [-2.846, 5.395, 17.532], [-8.071, 6.708, 17.536], [-5.021, 7.575, 17.531], [-10.248, 8.891, 17.549], [-7.2, 9.76, 17.547], [-0.667, 3.224, 17.549], [2.383, 4.098, 17.553], [0.206, 6.271, 17.538], [-5.462, 9.317, 18.742], [-6.33, 6.267, 18.734], [-7.642, 11.501, 18.764], [-8.512, 8.452, 18.749], [-1.97, 1.914, 18.76], [1.075, 2.796, 18.768], [-4.154, 4.085, 18.737], [-1.101, 4.962, 18.753], [-3.281, 7.133, 18.73], [-3.726, 8.876, 19.999], [-4.598, 5.824, 19.997], [-9.822, 7.142, 20.016], [-6.774, 8.005, 20.007], [-0.234, 1.479, 20.035], [-8.955, 10.193, 20.028], [-2.406, 3.648, 20.02], [0.64, 4.524, 20.032], [-1.541, 6.698, 20.005]]}}, {"contact_face": "(100)", "contact_strains_percent": [1.3, 1.3], "area_angstrom2": 76.9, "formula": "C51Ge40Si45Ti56", "electron_barrier_eV": 0.61, "hole_barrier_eV": 0.43, "interface_energy_J_per_m2": 1.55, "rough_electron_barriers_at_the_semiconductors_upper_and_lower_faces_from_the_field_in_its_middle_eV": [0.36, 0.85], "k_mesh": [4, 4, 1], "largest_force_eV_per_angstrom": 0.037, "relaxation_settled": true, "thickest_mixed_layer_angstrom": 0.0, "contact_atoms": 107, "contact_atoms_over_3.6_angstrom_from_the_semiconductors": 77, "structure_from_the_learned_potential": {"lattice_angstrom": [[3.921, 7.841, 0.0], [-7.841, 3.921, 0.0], [0.244, 0.605, 38.318]], "species": ["Ti", "Ti", "Ti", "Ti", "C", "C", "Ti", "Ti", "Ti", "Ti", "C", "C", "C", "C", "C", "C", "Ti", "Ti", "Ti", "Ti", "C", "Ti", "C", "Ti", "C", "Ti", "Ti", "C", "C", "Si", "Si", "Si", "Si", "Ge", "Ge", "Ge", "Ge", "Ge", "Si", "Si", "Si", "Si", "Si", "Ge", "Ge", "Ge", "Ge", "Ge", "Si", "Si", "Si", "Si", "Si", "Ge", "Ge", "Ge", "Ge", "Ge", "Si", "Si", "Si", "Si", "Si", "Ge", "Ge", "Ge", "Ge", "Ge", "Si", "Si", "Si", "Si", "Si", "Ge", "Ge", "Ge", "Ge", "Ge", "Si", "Si", "Si", "Si", "Si", "Ge", "Ge", "Ge", "Ge", "Ge", "Si", "Si", "Si", "Si", "Si", "Ge", "Ge", "Ge", "Ge", "Ge", "Si", "Si", "Si", "Si", "Si", "Ge", "Ge", "Ge", "Ge", "Ge", "Si", "Si", "Si", "Si", "Si", "Si", "C", "C", "C", "C", "C", "C", "Ti", "Ti", "Ti", "Ti", "Ti", "Ti", "Ti", "Ti", "C", "C", "Ti", "C", "Ti", "C", "Ti", "Ti", "C", "C", "C", "C", "Ti", "Ti", "Ti", "Ti", "Ti", "Ti", "Ti", "Ti", "Ti", "Ti", "Ti", "Ti", "C", "C", "C", "C", "C", "C", "C", "C", "Ti", "Ti", "Ti", "Ti", "Ti", "Ti", "Ti", "Ti", "C", "C", "C", "C", "C", "C", "C", "C", "Ti", "Ti", "Ti", "Ti", "Ti", "Ti", "Ti", "Ti", "C", "C", "C", "C", "C", "C", "C", "C"], "cartesian_positions_angstrom": [[-4.188, 5.257, -15.396], [-0.303, 3.299, -15.316], [-2.198, 9.17, -15.321], [-3.193, 2.318, -15.316], [-4.181, 10.127, -15.276], [-3.213, 7.207, -15.267], [1.681, 7.185, -15.299], [-1.24, 6.252, -15.298], [-7.11, 4.238, -15.3], [-5.174, 8.183, -15.274], [-0.237, 8.205, -15.227], [-1.244, 1.328, -15.215], [0.687, 5.228, -15.207], [-6.165, 6.225, -15.207], [-5.136, 3.293, -15.215], [-2.248, 4.284, -15.175], [-3.109, 7.369, -13.214], [-6.144, 6.232, -13.212], [-4.191, 10.06, -13.203], [-1.155, 1.03, -13.182], [-5.156, 8.146, -13.152], [-2.385, 4.652, -13.14], [-7.084, 4.215, -13.153], [-5.291, 3.182, -13.151], [-2.192, 9.176, -13.127], [-0.267, 8.105, -13.122], [0.732, 5.371, -13.092], [1.727, 7.152, -13.1], [-1.288, 6.328, -13.093], [-3.021, 2.441, -12.217], [-0.512, 3.327, -12.176], [-4.958, 7.983, -11.336], [-7.055, 3.943, -11.333], [-3.871, 5.788, -10.829], [0.054, 6.357, -10.538], [-0.004, 9.064, -10.301], [-0.082, 1.977, -10.261], [-4.011, 9.863, -10.216], [-1.977, 5.937, -9.226], [-5.77, 5.929, -9.184], [-1.949, 9.701, -9.014], [-2.037, 1.854, -8.916], [1.855, 6.041, -8.908], [-1.986, 3.971, -7.75], [-5.833, 3.936, -7.727], [-5.87, 7.87, -7.69], [-2.002, 7.764, -7.622], [1.98, 7.863, -7.422], [-0.052, 7.836, -6.199], [-3.906, 3.934, -6.281], [-3.948, 7.84, -6.24], [0.092, 0.003, -6.221], [-0.015, 3.916, -6.304], [-3.921, 1.96, -4.852], [-3.921, 5.881, -4.852], [-3.921, 9.802, -4.852], [0.0, 1.96, -4.852], [0.0, 5.881, -4.852], [1.96, 5.881, -3.465], [-1.96, 1.96, -3.465], [-1.96, 5.881, -3.465], [-1.96, 9.802, -3.465], [-5.881, 5.881, -3.465], [1.96, 7.841, -2.079], [-1.96, 3.921, -2.079], [-1.96, 7.841, -2.079], [-5.881, 3.921, -2.079], [1.96, 3.921, -2.079], [-3.921, 7.841, -0.693], [0.0, 0.0, -0.693], [0.0, 3.921, -0.693], [0.0, 7.841, -0.693], [-3.921, 3.921, -0.693], [-3.921, 9.802, 0.693], [0.0, 1.96, 0.693], [0.0, 5.881, 0.693], [-3.921, 1.96, 0.693], [-3.921, 5.881, 0.693], [-1.96, 5.881, 2.079], [-1.96, 9.802, 2.079], [-5.881, 5.881, 2.079], [1.96, 5.881, 2.079], [-1.96, 1.96, 2.079], [-1.96, 7.841, 3.465], [-5.881, 3.921, 3.465], [1.96, 3.921, 3.465], [1.96, 7.841, 3.465], [-1.96, 3.921, 3.465], [0.0, 3.921, 4.852], [0.0, 7.841, 4.852], [-3.921, 3.921, 4.852], [-3.921, 7.841, 4.852], [0.0, 0.0, 4.852], [0.006, 5.922, 6.25], [-3.9, 1.939, 6.28], [-3.948, 5.883, 6.169], [-3.916, 9.819, 6.274], [-0.006, 1.914, 6.259], [-2.032, 5.936, 7.555], [-5.844, 5.809, 7.604], [1.962, 6.045, 7.68], [-1.946, 9.782, 7.691], [-1.942, 1.79, 7.706], [-1.848, 3.897, 8.778], [1.839, 3.956, 8.789], [-2.178, 7.815, 9.067], [-5.677, 3.89, 9.082], [1.945, 7.831, 9.45], [-0.018, 4.322, 10.265], [-3.515, 3.763, 10.404], [-0.36, 6.887, 10.401], [-4.34, 7.977, 10.416], [0.302, 0.712, 10.421], [-3.948, 5.862, 11.379], [-3.001, 2.937, 12.042], [-4.881, 8.775, 12.064], [-0.029, 3.921, 12.121], [-7.026, 4.808, 12.222], [-0.863, 6.898, 12.22], [-1.975, 9.768, 12.3], [-1.016, 2.064, 12.311], [-6.029, 6.82, 12.34], [-0.102, 8.916, 12.37], [-3.86, 10.626, 12.369], [-1.88, 4.912, 12.379], [-5.099, 3.822, 12.403], [0.992, 5.761, 12.396], [-2.792, 7.888, 12.424], [-1.039, 1.945, 14.358], [-5.908, 6.82, 14.363], [-6.951, 4.865, 14.425], [-1.983, 4.894, 14.384], [-2.981, 2.947, 14.442], [0.009, 8.818, 14.394], [-4.903, 8.764, 14.45], [-0.944, 6.853, 14.448], [-3.973, 10.736, 14.401], [0.989, 5.847, 14.4], [-4.941, 3.915, 14.414], [-2.945, 7.797, 14.425], [-0.026, 3.897, 14.484], [-3.949, 5.858, 14.496], [-1.98, 9.779, 14.515], [1.94, 7.821, 14.542], [-3.94, 10.752, 16.598], [-2.955, 7.813, 16.596], [-0.024, 8.807, 16.602], [0.958, 5.846, 16.601], [-5.914, 6.83, 16.585], [-4.934, 3.902, 16.592], [-1.978, 4.882, 16.591], [-1.004, 1.948, 16.594], [-3.945, 5.853, 16.552], [-2.963, 2.924, 16.56], [-0.024, 3.893, 16.567], [-6.897, 4.876, 16.565], [-1.981, 9.776, 16.591], [-0.99, 6.834, 16.573], [1.938, 7.816, 16.563], [-4.923, 8.784, 16.56], [-4.925, 8.793, 18.735], [-3.944, 5.857, 18.732], [-1.0, 6.836, 18.74], [-0.025, 3.895, 18.743], [-6.888, 4.876, 18.735], [-1.982, 9.776, 18.741], [-2.961, 2.918, 18.74], [1.938, 7.816, 18.741], [-4.921, 3.896, 18.741], [-0.016, 8.797, 18.741], [-1.005, 1.935, 18.74], [-3.946, 10.752, 18.733], [-2.962, 7.811, 18.737], [-1.983, 4.874, 18.745], [0.958, 5.85, 18.743], [-5.908, 6.832, 18.736], [-5.913, 6.842, 20.878], [-4.932, 3.887, 20.879], [-1.978, 4.884, 20.886], [-0.997, 1.918, 20.896], [-3.948, 10.748, 20.887], [-2.961, 7.832, 20.885], [-0.015, 8.791, 20.89], [0.962, 5.857, 20.899], [-1.974, 9.775, 20.892], [-1.0, 6.833, 20.904], [1.939, 7.809, 20.902], [-4.931, 8.787, 20.894], [-3.946, 5.853, 20.904], [-2.955, 2.916, 20.933], [-0.029, 3.892, 20.94], [-6.882, 4.871, 20.896]]}, "structure_relaxed_in_r2scan": {"lattice_angstrom": [[3.921, 7.841, 0.0], [-7.841, 3.921, 0.0], [0.267, 0.626, 38.296]], "species": ["Ti", "Ti", "Ti", "Ti", "C", "C", "Ti", "Ti", "Ti", "Ti", "C", "C", "C", "C", "C", "C", "Ti", "Ti", "Ti", "Ti", "C", "Ti", "C", "Ti", "C", "Ti", "Ti", "C", "C", "Si", "Si", "Si", "Si", "Ge", "Ge", "Ge", "Ge", "Ge", "Si", "Si", "Si", "Si", "Si", "Ge", "Ge", "Ge", "Ge", "Ge", "Si", "Si", "Si", "Si", "Si", "Ge", "Ge", "Ge", "Ge", "Ge", "Si", "Si", "Si", "Si", "Si", "Ge", "Ge", "Ge", "Ge", "Ge", "Si", "Si", "Si", "Si", "Si", "Ge", "Ge", "Ge", "Ge", "Ge", "Si", "Si", "Si", "Si", "Si", "Ge", "Ge", "Ge", "Ge", "Ge", "Si", "Si", "Si", "Si", "Si", "Ge", "Ge", "Ge", "Ge", "Ge", "Si", "Si", "Si", "Si", "Si", "Ge", "Ge", "Ge", "Ge", "Ge", "Si", "Si", "Si", "Si", "Si", "Si", "C", "C", "C", "C", "C", "C", "Ti", "Ti", "Ti", "Ti", "Ti", "Ti", "Ti", "Ti", "C", "C", "Ti", "C", "Ti", "C", "Ti", "Ti", "C", "C", "C", "C", "Ti", "Ti", "Ti", "Ti", "Ti", "Ti", "Ti", "Ti", "Ti", "Ti", "Ti", "Ti", "C", "C", "C", "C", "C", "C", "C", "C", "Ti", "Ti", "Ti", "Ti", "Ti", "Ti", "Ti", "Ti", "C", "C", "C", "C", "C", "C", "C", "C", "Ti", "Ti", "Ti", "Ti", "Ti", "Ti", "Ti", "Ti", "C", "C", "C", "C", "C", "C", "C", "C"], "cartesian_positions_angstrom": [[-4.205, 5.239, -15.399], [-0.317, 3.282, -15.348], [-2.225, 9.162, -15.332], [-3.215, 2.306, -15.351], [-4.205, 10.117, -15.286], [-3.228, 7.207, -15.273], [1.658, 7.175, -15.328], [-1.257, 6.23, -15.326], [-7.134, 4.227, -15.31], [-5.195, 8.175, -15.285], [-0.265, 8.193, -15.243], [-1.272, 1.316, -15.224], [0.67, 5.225, -15.22], [-6.174, 6.215, -15.204], [-5.161, 3.282, -15.21], [-2.258, 4.269, -15.193], [-3.142, 7.344, -13.223], [-6.123, 6.193, -13.217], [-4.206, 10.055, -13.212], [-1.188, 1.022, -13.213], [-5.19, 8.155, -13.15], [-2.413, 4.643, -13.161], [-7.124, 4.202, -13.16], [-5.303, 3.189, -13.138], [-2.207, 9.163, -13.142], [-0.294, 8.097, -13.173], [0.703, 5.364, -13.096], [1.698, 7.146, -13.132], [-1.303, 6.313, -13.137], [-3.021, 2.432, -12.159], [-0.576, 3.306, -12.073], [-5.018, 7.997, -11.328], [-7.04, 3.936, -11.332], [-3.911, 5.808, -10.8], [0.094, 6.391, -10.506], [0.028, 9.023, -10.269], [-0.059, 1.929, -10.206], [-3.999, 9.843, -10.229], [-1.947, 5.938, -9.216], [-5.761, 5.94, -9.12], [-1.935, 9.698, -9.024], [-2.028, 1.858, -8.878], [1.882, 6.036, -8.893], [-1.975, 3.977, -7.736], [-5.839, 3.922, -7.715], [-5.859, 7.876, -7.653], [-1.997, 7.774, -7.613], [1.986, 7.856, -7.409], [-0.045, 7.834, -6.196], [-3.905, 3.933, -6.276], [-3.936, 7.845, -6.224], [0.09, 0.001, -6.209], [-0.012, 3.914, -6.288], [-3.921, 1.96, -4.852], [-3.921, 5.881, -4.852], [-3.921, 9.802, -4.852], [0.0, 1.96, -4.852], [0.0, 5.881, -4.852], [1.96, 5.881, -3.465], [-1.96, 1.96, -3.465], [-1.96, 5.881, -3.465], [-1.96, 9.802, -3.465], [-5.881, 5.881, -3.465], [1.96, 7.841, -2.079], [-1.96, 3.921, -2.079], [-1.96, 7.841, -2.079], [-5.881, 3.921, -2.079], [1.96, 3.921, -2.079], [-3.921, 7.841, -0.693], [0.0, 0.0, -0.693], [0.0, 3.921, -0.693], [0.0, 7.841, -0.693], [-3.921, 3.921, -0.693], [-3.921, 9.802, 0.693], [0.0, 1.96, 0.693], [0.0, 5.881, 0.693], [-3.921, 1.96, 0.693], [-3.921, 5.881, 0.693], [-1.96, 5.881, 2.079], [-1.96, 9.802, 2.079], [-5.881, 5.881, 2.079], [1.96, 5.881, 2.079], [-1.96, 1.96, 2.079], [-1.96, 7.841, 3.465], [-5.881, 3.921, 3.465], [1.96, 3.921, 3.465], [1.96, 7.841, 3.465], [-1.96, 3.921, 3.465], [0.0, 3.921, 4.852], [0.0, 7.841, 4.852], [-3.921, 3.921, 4.852], [-3.921, 7.841, 4.852], [0.0, 0.0, 4.852], [-0.007, 5.924, 6.251], [-3.904, 1.944, 6.277], [-3.95, 5.882, 6.168], [-3.916, 9.814, 6.268], [-0.003, 1.905, 6.266], [-2.045, 5.912, 7.554], [-5.834, 5.797, 7.605], [1.954, 6.015, 7.663], [-1.949, 9.78, 7.688], [-1.945, 1.781, 7.702], [-1.844, 3.884, 8.798], [1.835, 3.939, 8.804], [-2.176, 7.805, 9.064], [-5.695, 3.879, 9.099], [1.954, 7.795, 9.424], [-0.01, 4.364, 10.275], [-3.502, 3.765, 10.406], [-0.365, 6.881, 10.388], [-4.355, 7.995, 10.415], [0.301, 0.813, 10.394], [-3.947, 5.872, 11.374], [-2.994, 2.926, 12.024], [-4.89, 8.804, 12.052], [-0.026, 3.935, 12.146], [-7.043, 4.803, 12.214], [-0.844, 6.917, 12.212], [-1.972, 9.777, 12.325], [-1.027, 2.054, 12.326], [-6.037, 6.844, 12.318], [-0.079, 8.909, 12.38], [-3.867, 10.647, 12.368], [-1.87, 4.914, 12.366], [-5.107, 3.822, 12.397], [1.011, 5.805, 12.407], [-2.776, 7.906, 12.409], [-1.028, 1.959, 14.361], [-5.909, 6.834, 14.348], [-6.941, 4.883, 14.43], [-1.981, 4.901, 14.367], [-2.982, 2.957, 14.471], [0.003, 8.83, 14.395], [-4.899, 8.772, 14.469], [-0.954, 6.855, 14.466], [-3.962, 10.746, 14.395], [0.985, 5.859, 14.398], [-4.938, 3.921, 14.399], [-2.945, 7.811, 14.408], [-0.021, 3.906, 14.483], [-3.951, 5.866, 14.488], [-1.981, 9.788, 14.521], [1.945, 7.833, 14.519], [-3.939, 10.764, 16.594], [-2.955, 7.821, 16.596], [-0.021, 8.813, 16.598], [0.962, 5.856, 16.6], [-5.912, 6.839, 16.581], [-4.936, 3.912, 16.593], [-1.977, 4.889, 16.588], [-0.999, 1.954, 16.592], [-3.946, 5.865, 16.54], [-2.962, 2.935, 16.55], [-0.021, 3.905, 16.557], [-6.895, 4.886, 16.555], [-1.98, 9.787, 16.578], [-0.99, 6.846, 16.558], [1.942, 7.828, 16.55], [-4.919, 8.795, 16.548], [-4.919, 8.805, 18.72], [-3.945, 5.866, 18.704], [-0.998, 6.847, 18.715], [-0.023, 3.904, 18.711], [-6.89, 4.882, 18.714], [-1.984, 9.785, 18.723], [-2.961, 2.926, 18.714], [1.94, 7.824, 18.72], [-4.923, 3.907, 18.723], [-0.016, 8.808, 18.722], [-1.003, 1.942, 18.722], [-3.945, 10.762, 18.715], [-2.962, 7.826, 18.716], [-1.982, 4.884, 18.723], [0.959, 5.865, 18.723], [-5.905, 6.845, 18.719], [-5.907, 6.849, 20.832], [-4.932, 3.901, 20.837], [-1.979, 4.893, 20.828], [-0.993, 1.93, 20.845], [-3.945, 10.758, 20.863], [-2.96, 7.834, 20.851], [-0.017, 8.804, 20.845], [0.962, 5.861, 20.853], [-1.973, 9.787, 20.871], [-1.001, 6.844, 20.872], [1.941, 7.819, 20.875], [-4.93, 8.798, 20.868], [-3.945, 5.867, 20.88], [-2.956, 2.927, 20.902], [-0.023, 3.903, 20.913], [-6.882, 4.883, 20.874]]}}], "notes_on_the_results": {"notes": ["the search could add or remove atoms at the chemical potentials given, as if from a reservoir, and the interface energy includes what that gained; had the two crystals been their only source, with pure elements left over, the same cells would give 2.09 J/m², or less if those elements reacted in turn"]}, "run_times": ["structure search with the learned potential PET-MAD, 7 runs (105 to 241 atoms): 561 to 954 s each on 16 vCPUs (AMD EPYC).", "r²SCAN relaxation in our DFT code, 2 runs (176 to 192 atoms): 214 to 282 s each on 16 vCPUs (AMD EPYC).", "r²SCAN single point in our DFT code (176 atoms): 685 s on 16 vCPUs (AMD EPYC).", "r²SCAN single point in our DFT code (192 atoms): 397 s on 16 vCPUs (AMD EPYC)."]}